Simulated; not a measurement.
{"formula": "(NH4)2SO3·H2O", "space_group": "P2_1/c", "property": "spin–orbit splittings at the band edges", "method": {"name": "r²SCAN with spin–orbit coupling", "program": "dft", "known_error": "In our tests on 11 semiconductors with no atom heavier than tellurium, r²SCAN's split-off energies were typically 5% under the measured ones (in Carrier and Wei, arXiv:cond-mat/0403409), while its gaps are usually too narrow, and its spin splittings have had only one test against measurement (Sakano et al., arXiv:1205.3005)."}, "notes": ["The bands, and so the gap, were made self-consistent with spin–orbit coupling, with no atom moved.", "The crystal has an inversion, which with time reversal keeps every level twofold, so no band's spins are split.", "Coordinates of k are in the reciprocal axes of the conventional cell.", "The remaining notes are on the crystal's structure and ground state.", "In a crystal of molecules, the gap in r²SCAN+rVV10 was typically 35 to 45% narrower than by G₀W₀ in our tests."], "caution": "The crystal's structure or ground state is in some doubt; see the notes after the results.", "structure": {"cell": {"a": 6.279, "b": 7.973, "c": 12.248, "beta": 98.79}, "sites": [["N", "4e", 0.193, 0.2013, 0.3492], ["N", "4e", 0.2349, 0.6971, 0.4105], ["H", "4e", 0.0576, 0.1285, 0.3221], ["H", "4e", 0.0802, 0.7606, 0.9141], ["H", "4e", 0.1884, 0.1898, 0.8026], ["H", "4e", 0.196, 0.2259, 0.4327], ["H", "4e", 0.2307, 0.6112, 0.3473], ["H", "4e", 0.2973, 0.6427, 0.4856], ["H", "4e", 0.3223, 0.0809, 0.1062], ["H", "4e", 0.3262, 0.1285, 0.341], ["H", "4e", 0.3325, 0.7047, 0.8928], ["H", "4e", 0.4173, 0.5561, 0.6901], ["S", "4e", 0.2691, 0.0392, 0.6159], ["O", "4e", 0.1547, 0.0092, 0.7166], ["O", "4e", 0.2024, 0.2185, 0.5784], ["O", "4e", 0.3752, 0.5348, 0.611], ["O", "4e", 0.4913, 0.5533, 0.836]], "relaxed_in": "r²SCAN+rVV10", "starting_structure": "a calculated one from the Materials Project"}, "values": {"r²SCAN_gap_without_the_coupling_eV": 5.27, "r²SCAN_gap_with_the_coupling_eV": 5.27, "valence_top_at": "near k = (0.5, 0.33, 0)", "conduction_bottom_at": "Γ", "valence_spin_splitting_meV": 0, "valence_spin_splitting_coefficient_α_eV_Å": 0, "conduction_spin_splitting_meV": 0, "conduction_spin_splitting_coefficient_α_eV_Å": 0}, "ground_state": {"method": "r²SCAN+rVV10", "program": "dft", "energy_above_hull_meV_per_atom": 32, "magnetic_order": "none"}, "notes_on_the_results": {"notes": ["Without the coupling, neither edge is a threefold level that lies clear of the other bands, so no split-off energy is given.", "The remaining notes are on the crystal's structure and ground state.", "Learned potentials relaxed some other structures of this formula and put them higher, and DFT didn't calculate them, so one may still be lower."]}, "run_times": {"this_property": ["r²SCAN single point, 2 runs (68 atoms): 13 s (72 k-points) and 14 s (16 k-points) on 16 vCPUs.", "r²SCAN single point with band energies, 2 runs (68 atoms, 16 k-points): 12 s (bands at 20 k-points) and 13 s (bands at 56 k-points) on 16 vCPUs (AMD EPYC).", "r²SCAN+SOC single point with band energies (68 atoms, 16 k-points, with a search for the band edges over many further k-points): 18 s on 16 vCPUs (AMD EPYC).", "Together these used 19 vCPU-minutes."]}}